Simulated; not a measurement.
{"formula": "Pd4B", "space_group": "I4_1/amd", "property": "plasma frequency and Fermi velocity", "method": {"name": "r²SCAN", "program": "The DFT code and BoltzTraP2 26.3.1", "known_error": "In our tests on 28 metals, its plasma frequencies missed the measured ones by 13% in the median and were mostly too high, most of all in the magnets Fe and FeSn, at 1.7 and 2.6 times the measured."}, "notes": ["BoltzTraP2 interpolated the bands from 936 irreducible k-points. The sums over the Fermi surface are at 300 K, without spin–orbit coupling. The plasma frequency is Drude's, unscreened. All electrons are taken to have one mean free path λ, which isn't calculated. Correlations that make electrons heavier are left out."], "structure": {"origin_choice": 2, "cell": {"a": 6.91, "c": 5.744}, "sites": [["Pd", "16h", 0, 0.0273, 0.2353], ["B", "4a", 0, 0.75, 0.125]], "relaxed_in": "r²SCAN", "starting_structure": "a calculated one from the Alexandria database"}, "values": {"plasma_frequency_eV": 5.03, "rms_fermi_velocity_1e5_m_per_s": 6.36, "resistivity_times_mean_free_path_1e-16_ohm_m2": 12.7, "lowest_plasma_frequency_eV": 4.95, "highest_plasma_frequency_eV": 5.07, "resistivity_times_mean_free_path_along_best_axis_1e-16_ohm_m2": 12.6, "resistivity_times_mean_free_path_along_worst_axis_1e-16_ohm_m2": 12.8}, "ground_state": {"method": "r²SCAN", "program": "dft", "energy_above_hull_meV_per_atom": 78, "magnetic_order": "none"}, "notes_on_the_results": {"notes": ["The plasma frequency is 5.07 eV in the ab plane and 4.95 along c, with a root mean square of 5.03. On their own k-mesh, these sums have 0.33 states per eV and atom at the Fermi level.", "The resistivity times λ is 12.8 × 10⁻¹⁶ Ω m² in the ab plane and 12.6 along c, with a harmonic mean of 12.7.", "The remaining notes are on the crystal's structure and ground state.", "The crystal lies 78 meV per atom above another structure of this formula, one from Alexandria in space group C2/c."]}, "run_times": {"this_property": ["r²SCAN single point with band energies (10 atoms, 7×7×7 k-mesh, bands at 59 k-points): 14 s on 4 vCPUs (AMD EPYC).", "r²SCAN single point with band energies, 6 runs (10 atoms, 7×7×7 k-mesh): from 7 s (bands at 320 k-points) to 16 s (bands at 936 k-points) on 16 vCPUs (AMD EPYC), summing to 77 s.", "BoltzTraP2, band interpolation and Boltzmann transport, 4 runs (10 atoms, 6 bands): from 10 s (349 irreducible k-points) to 14 s (59 irreducible k-points) on 4 vCPUs (AMD EPYC), summing to 47 s.", "Together these used 25 vCPU-minutes."]}}